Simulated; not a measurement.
{"formula": "TiCoAl", "space_group": "Pnma", "property": "optical response and colour of a metal", "method": {"name": "r²SCAN", "program": "dft", "known_error": "In our tests on 21 metals, its reflectance near 633 nm missed the measured one by 4 percentage points in the median, but by 19 to 28 in copper, TiN and AuAl₂, and in an earlier test by 38 in VN."}, "notes": ["The spectrum is that of independent particles, without local fields or spin–orbit coupling. The free electrons' damping isn't calculated, but taken as 0.1 eV. The transitions between bands are smeared by 0.1 eV, and their lifetimes, which would smooth peaks and dips, are left out.", "A reflectance is a flat surface's at normal incidence, and the colour is that of its mirror reflection in daylight. They and ε are means over polarisations. The film is free-standing and has that mean ε, and the sunlight is AM1.5G. The sphere is far smaller than the wavelength, and a value for a range is a mean over photon energy.", "The lowest plasmon is taken as the first energy at which ε₁ rises through zero with an ε₂ under 2, or under 5 if that zero is sharp. The strongest peak of energy loss can lie far higher. Over 8 eV ε₁ often grazes zero, so the plasmon can be many eV wide, and another zero could have counted. Its energy hasn't been tested against measurement.", "The remaining notes are on the crystal's structure and ground state.", "r²SCAN puts the magnetic metals Cr, Fe and Co too low in energy beside many of their compounds, so one that has been made can seem unstable, most of all where that element is among its competing phases."], "caution": "The crystal's structure or ground state is in some doubt; see the notes after the results.", "structure": {"cell": {"a": 5.737, "b": 4.069, "c": 7.056}, "sites": [["Ti", "4c", 0.026, 0.25, 0.178], ["Co", "4c", 0.2271, 0.25, 0.8965], ["Al", "4c", 0.1467, 0.25, 0.5639]], "relaxed_in": "r²SCAN", "starting_structure": "a calculated one from the Open Quantum Materials Database"}, "values": {"unscreened_plasma_energy_of_free_electrons_eV": 2.67, "least_unscreened_plasma_energy_over_polarisations_eV": 2.28, "polarisation_of_plasmon_and_onset": "along b", "lowest_plasmon_eV": 17.07, "interband_onset_eV": null, "reflectance_percent": {"450 nm": 56, "550 nm": 57, "633 nm": 61, "650 nm": 61}, "permittivity_at_633_nm": {"ε1": -2.2, "ε2": 29}, "interband_ε2": {"0.5 eV": 62, "0.75 eV": 52, "1 eV": 41, "1.25 eV": 35, "1.5 eV": 37, "2 eV": 28, "3 eV": 16, "5 eV": 7.2}, "plasmonic_quality_−ε1/ε2_at_633_nm": 0.08, "colour_CIELAB": {"L*": 81, "a*": 2, "b*": 2, "C*": 3}, "sunlight_absorbed_by_an_opaque_piece_percent": 40, "daylight_through_a_10_nm_film_percent": 18, "width_of_hyperbolic_range_eV": 0.0, "absorption_of_a_small_sphere_in_water_um2_per_um3": {"400 to 700 nm": 13, "700 to 1350 nm": 3.8}, "mean_interband_ε2_from_800_to_2500_nm": 44}, "ground_state": {"method": "r²SCAN", "program": "dft", "energy_above_hull_meV_per_atom": 132, "magnetic_order": "none"}, "notes_on_the_results": {"notes": ["The free electrons' plasma energy is 2.67 eV (2.7 along a, 3.0 along b and 2.3 along c). The plasmon is given for light polarised along b, where the crystal conducts best. That polarisation's ε₁ first rises through zero at 1.04 eV, but with an ε₂ of 24 that is too damped to count as a plasmon. The lowest zero that is sharp, or has little loss, is the plasmon at 17.07 eV.", "For light polarised along b, the ε₂ of the transitions between bands is already over 1 at 0.3 eV, the lowest energy that is looked at, so no onset is given. A clear window, in which it stays under 1 just above the plasmon, is looked for only where the plasmon lies under 5 eV.", "At 633 nm, by axis, ε is −7.0 + 27i along a, 1.6 + 25i along b and −1.3 + 34i along c. Depending on the polarisation, it reflects 64% along a, 56% along b and 63% along c, a contrast of 7 points by the unrounded values.", "The absorption of a small sphere of it in water has no strong, clear peak between 0.5 and 5 eV, but rises to 71 μm² per μm³ by 5 eV. The sphere's plasmon needs ε₁ near −3.5 and a small ε₂.", "From 5.12 eV to 6.56 eV, ε₁ is negative for one polarisation and positive for another, and that is the widest of several such stretches. But to count as hyperbolic it has to be larger in size than ε₂ in both, and no such range is 0.05 eV wide. Within that stretch it comes nearest at 5.72 eV, where ε is −1.8 + 5.8i along a, 1.2 + 6.9i along b and −3.1 + 6.0i along c.", "The remaining notes are on the crystal's structure and ground state.", "Another structure of this formula, one from OQMD in space group P-62m, lies 45 meV per atom below the crystal."]}, "run_times": {"this_property": ["r²SCAN single point with independent-particle optics (12 atoms, 360 k-points, 180-point k-mesh for the optics, 158 bands, k·p interpolation between the k-points): 2.8 min on 4 vCPUs (Intel Xeon)."]}}